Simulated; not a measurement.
{"title": "On α-cristobalite SiO₂(101) with 4.9 F per nm², SiCl(CH₃)₃ hands one Cl to one Si atom, and leaves with one of the surface's halogen atoms", "sort": "barrier of a ligand exchange", "process": "A model of a step in thermal atomic layer etching. Materials and reagents are varied systematically, so this pair needn't be a known or workable etch.", "equation": "F* + SiCl(CH₃)₃ → Cl* + SiF(CH₃)₃", "notation": "A star marks what is bound to the surface. Each gas is the one written molecule, though some would condense or form dimers, as those of Al and Ga do strongly.", "surface": "α-cristobalite SiO₂(101) with 4.9 F per nm². The reacting atom is one of the top Si atoms, chosen for its bonds to F. It starts with 3 O and 1 F as neighbours, of which 1 F is terminal. Only paths that hand the ligand to that atom were searched.", "series": [{"series": "On fluorides and fluorinated surfaces, SiCl(CH₃)₃ hands one Cl to a metal atom, and leaves with one of the surface's halogen atoms", "what_changes": "the surface", "here": "α-cristobalite SiO₂(101) with 4.9 F per nm²"}, {"series": "On α-cristobalite SiO₂(101) with 4.9 F per nm², a reagent hands one Cl to one Si atom, and leaves with one of the surface's halogen atoms", "what_changes": "the reagent", "here": "SiCl(CH₃)₃"}, {"series": "On α-cristobalite SiO₂(101) with 4.9 F per nm², a compound of Si hands one Cl to one Si atom, and leaves with one of the surface's halogen atoms", "what_changes": "the ligands that stay", "here": "SiCl(CH₃)₃"}, {"series": "On α-cristobalite SiO₂(101) with 4.9 F per nm², Si(CH₃)₃L hands one L to one Si atom, and leaves with one of the surface's halogen atoms", "what_changes": "the ligand L", "here": "Cl"}], "method": {"slab": "The slab was cut from the bulk crystal, with two sheets of tetrahedra. Its lowest layers are held at the bulk's places, and their cut bonds are capped with H. Its top was annealed with the learned potential PET-MAD-S 1.6, and r²SCAN+rVV10 then chose among several forms. For this record DFT relaxed all but the 40 held atoms of the slab's 104 (Si₃₂H₈O₅₆F₈), in a periodic cell of 12.86 by 12.86 Å at 99° (1.63 nm²) that is 25 Å high.", "dft": "Plane-wave PAW DFT, with a cutoff of 570 eV (around which the plane waves fade out), the Γ point alone, Gaussian smearing of 0.02 eV and a dipole correction. Each gas is one molecule in a box, at the same cutoff. Structures were converged on r²SCAN+rVV10's own forces, to 0.03 eV/Å unless a doubt says otherwise, by our optimiser, in which a learned potential only chooses the next point. Each energy is then a single point with a search for lower electronic states, magnetic ones included. The values in HSE06-D3(BJ), rev-vdW-DF2, RPBE and ωB97M-V are such single points on r²SCAN+rVV10's structures, and not those methods' own minima or saddles. RPBE has no dispersion term, so can put a state that dispersion binds, as it does a large adsorbed molecule, far too high.", "search": "Paths were searched with the potential PET-MAD (PET-MAD-S 1.6, learned from r²SCAN without spin), with D3(BJ) added. From 1 choice of reacting atoms it relaxed 224 poses with the bonds half made, tried to climb from 32 of them to saddles, and drove the bonds from 20 other starts, and found 18 paths, repeats included. 2 of the lowest paths were then tried in DFT. The record gives one that runs downhill from the gas if there is one, and otherwise the lowest, preferring those without side reactions. Each saddle has a negative curvature in DFT, and was followed down on both sides. A lower path, or another reaction altogether, may exist. Any barrier between the gas and the path's start wasn't searched for in DFT. Where a path's products lie above its saddle, it was ranked mostly by their energy in the potential. The potential also searched for deeper bound states, from about 30 starts in which the ligand had already passed. By the potential, none was deep enough for its rise to the products to exceed the path's largest.", "clusters": "A value “on a cluster” is the slab's in ωB97M-V, plus the named method's less ωB97M-V's on C3H12ClFO3Si2, which is cut from each structure around the reacting atoms, with H on its 3 cut bonds. A gas is its own cluster. Those runs are the DFT code's, all-electron and scalar-relativistic, with the functionals in x2c-TZVPPall with added diffuse functions, and with no counterpoise correction. CCSD(T) is on restricted Hartree–Fock orbitals, with a frozen core and frozen natural orbitals, in x2c-TZVPPall, and MP2 adds the step to x2c-QZVPPall with diffuse functions, without extrapolating. Whatever the cluster leaves out, such as most of a molecule's binding by dispersion, stays the hybrid's. As a test of the cut, the change from r²SCAN+rVV10 to ωB97M-V in the barrier differs by 0.02 eV between cluster and slab, or 1% of that value.", "zero_point_terms": "They are harmonic, from the vibrations of 19 atoms at and around the reacting bonds, with all the others held.", "warnings": "The optimiser's points go through the program's interface for dynamics, which can warn of a trajectory's energy whenever the search jumps to an unrelated structure. A real change of electronic state at a given structure shows against its single point, and is then listed as a doubt."}, "known_errors": ["This sort missed our check against the temperatures at which chlorosilanes begin to exchange Cl for F on fluoride powders, which tests only an order. Over 14 cases, the path's highest point over the free reagent in r²SCAN+rVV10 put 16 of 22 like pairs (73%) in the measured order, where the mark was 75% and chance gives 50%. No other reagent or sort of surface was tested. Si(CH₃)₄, which doesn't react, lay above SiCl₄ on 5 of the 5 fluorides that have both values, where the mark was 5 of 6. No single step's measured barrier was found.", "A search with twice the effort and another seed led DFT to a highest saddle or a product over 0.1 eV lower in 8 of 28 repeated cases (by up to 1.19 eV), and to another sort of outcome in 3. On bare oxides alone, it found a lower one in 4 of 7. A finer k-mesh changed 14 cases' energies by 0.003 eV on average (0.4% of their mean size), and by at most 0.01.", "Molecules and crystals passed our check of the changes between like cases, against measured or tabulated enthalpies, which include the vibrations that these energies lack. r²SCAN+rVV10's mean errors, with their shares of the enthalpies' mean size, were 0.17 eV (5%) for 19 sublimations of halides, 0.10 eV (9%) for 13 gaseous dimers and adducts, 0.31 eV (33%) for 9 gas reactions that each exchange two to four F for Cl (half of it from InF₃ alone) and 0.33 eV (35%) for 4 reactions that form gaseous acetylacetonates. In the first two groups its values mostly lie above the enthalpies. On r²SCAN+rVV10's structures the four shares were 4, 8, 50 and 52% in HSE06-D3(BJ); 11, 10, 39 and 46% in rev-vdW-DF2; 43, 42, 41 and 53% in RPBE; 4, 5, 35 and 24% in ωB97M-V.", "Energies are electronic ones, extrapolated to no smearing, with no zero-point, thermal or entropy terms and no spin–orbit coupling. They hold for this slab and coverage, and the slab's size wasn't varied for this case."], "reacting_bonds": {"site_and_mechanism": "Si goes to a terminal F of the same Si atom", "bonds_to_form": ["Cl106–Si82", "Si105–F102"], "bonds_to_break": ["Si105–Cl106"], "bonds_free_to_break_or_stay": ["F102–Si82"]}, "outcome": "One saddle was found on the path.", "values": [{"quantity": "barrier", "definition": "The energy of the saddle less that of the adsorbed complex. The path itself starts 0.06 eV above the latter, and no barrier between those two was calculated.", "eV": {"r²SCAN+rVV10": 1.93, "CCSD(T) on a cluster": 2.11, "HSE06-D3(BJ)": 1.96, "rev-vdW-DF2": 1.83, "RPBE": 2.04, "ωB97M-V": 1.91}, "agreement": "The slab's 4 methods with dispersion span 0.13 eV, or 7% of r²SCAN+rVV10's value.", "zero_point_term_to_add_eV": {"r²SCAN+rVV10": 0.0}}, {"quantity": "saddle's energy from the gas", "definition": "The energy of the saddle less that of the reactants apart. It's negative where the saddle lies below the gas's level.", "eV": {"r²SCAN+rVV10": 1.49, "CCSD(T) on a cluster": 1.66, "HSE06-D3(BJ)": 1.48, "rev-vdW-DF2": 1.46, "RPBE": 2.27, "ωB97M-V": 1.44}, "agreement": "The slab's 4 methods with dispersion agree on the sign, and span 0.05 eV, or 3% of r²SCAN+rVV10's value. RPBE, without dispersion, has the same sign as r²SCAN+rVV10.", "zero_point_term_to_add_eV": {"r²SCAN+rVV10": 0.02}}, {"quantity": "reverse barrier", "definition": "The energy of the saddle less that of the path's end.", "eV": {"r²SCAN+rVV10": 1.69, "CCSD(T) on a cluster": 1.84, "HSE06-D3(BJ)": 1.72, "rev-vdW-DF2": 1.6, "RPBE": 1.9, "ωB97M-V": 1.66}, "agreement": "The slab's 4 methods with dispersion span 0.12 eV, or 7% of r²SCAN+rVV10's value.", "zero_point_term_to_add_eV": {"r²SCAN+rVV10": 0.01}}, {"quantity": "largest rise", "definition": "Each method's own largest rise from one state to a later one, between the reactants and the products, among the states that it calculated. In r²SCAN+rVV10 it's from the adsorbed complex to the saddle.", "eV": {"r²SCAN+rVV10": 1.93, "CCSD(T) on a cluster": 2.11, "HSE06-D3(BJ)": 1.96, "rev-vdW-DF2": 1.83, "RPBE": 2.27, "ωB97M-V": 1.91}, "agreement": "The slab's 4 methods with dispersion span 0.13 eV, or 7% of r²SCAN+rVV10's value.", "zero_point_term_to_add_eV": {"r²SCAN+rVV10": 0.0}}, {"quantity": "adsorption energy", "definition": "The energy of the adsorbed complex less that of the reactants apart. It's negative where the gas binds, before it reacts. Only places near the reacting sites were searched.", "eV": {"r²SCAN+rVV10": -0.44, "CCSD(T) on a cluster": -0.45, "HSE06-D3(BJ)": -0.48, "rev-vdW-DF2": -0.37, "RPBE": 0.23, "ωB97M-V": -0.47}, "agreement": "The slab's 4 methods with dispersion agree on the sign, and span 0.11 eV, or 25% of r²SCAN+rVV10's value. RPBE, without dispersion, has the opposite sign to r²SCAN+rVV10.", "zero_point_term_to_add_eV": {"r²SCAN+rVV10": 0.03}}, {"quantity": "reaction energy", "definition": "The energy of the products apart less that of the reactants apart. It's negative where the step releases energy. The surface after was relaxed from this path's end, and may not be in its lowest form.", "eV": {"r²SCAN+rVV10": 0.14, "CCSD(T) on a cluster": 0.16, "HSE06-D3(BJ)": 0.12, "rev-vdW-DF2": 0.12, "RPBE": 0.17, "ωB97M-V": 0.12}, "agreement": "The slab's 4 methods with dispersion agree on the sign, and span 0.02 eV, or 14% of r²SCAN+rVV10's value. RPBE, without dispersion, has the same sign as r²SCAN+rVV10.", "zero_point_term_to_add_eV": {"r²SCAN+rVV10": -0.01}}, {"quantity": "reaction energy before anything leaves", "definition": "The energy of the path's end less that of the reactants apart.", "eV": {"r²SCAN+rVV10": -0.2, "CCSD(T) on a cluster": -0.18, "HSE06-D3(BJ)": -0.23, "rev-vdW-DF2": -0.14, "RPBE": 0.37, "ωB97M-V": -0.22}, "agreement": "The slab's 4 methods with dispersion agree on the sign, and span 0.09 eV, or 45% of r²SCAN+rVV10's value. RPBE, without dispersion, has the opposite sign to r²SCAN+rVV10.", "zero_point_term_to_add_eV": {"r²SCAN+rVV10": 0.01}}, {"quantity": "desorption energy of what leaves", "definition": "The energy of the products apart less that of the path's end. It includes the surface's relaxation afterwards, and no barrier to it was searched for.", "eV": {"r²SCAN+rVV10": 0.34, "CCSD(T) on a cluster": 0.34, "HSE06-D3(BJ)": 0.35, "rev-vdW-DF2": 0.27, "RPBE": -0.2, "ωB97M-V": 0.34}, "agreement": "The slab's 4 methods with dispersion agree on the sign, and span 0.08 eV, or 24% of r²SCAN+rVV10's value. RPBE, without dispersion, has the opposite sign to r²SCAN+rVV10.", "zero_point_term_to_add_eV": {"r²SCAN+rVV10": -0.02}}], "rate_constants": {"about": "log₁₀ of rates in s⁻¹ over one saddle at one site, by harmonic transition-state theory. Each takes its method's energies, and r²SCAN+rVV10's quantum vibrations of the atoms that the zero-point terms cover, with those under 50 cm⁻¹ raised to that. The spread is that of the methods with dispersion. It isn't the whole error, since tunnelling, other paths, anharmonic motion and the other atoms' entropy are left out. None is given where a barrier is too low for the theory, or from a molecule that the method binds by under 3kT. They haven't been checked against measurements, and aren't rates of growth or etching.", "tables": [{"of": "From the gas over the saddle. It's for a free site and an ideal gas at 1 Torr, and holds while adsorbed molecules mostly desorb again. None is given where they would mostly fill the site.", "rates": [{"celsius": 150, "log10_per_second": {"r²SCAN+rVV10": -18.3, "CCSD(T) on a cluster": -20.3, "HSE06-D3(BJ)": -18.3, "rev-vdW-DF2": -18.0, "RPBE": -27.6, "ωB97M-V": -17.7}, "spread_in_decades": 2.6}, {"celsius": 250, "log10_per_second": {"r²SCAN+rVV10": -14.8, "CCSD(T) on a cluster": -16.4, "HSE06-D3(BJ)": -14.7, "rev-vdW-DF2": -14.5, "RPBE": -22.3, "ωB97M-V": -14.3}, "spread_in_decades": 2.1}, {"celsius": 350, "log10_per_second": {"r²SCAN+rVV10": -12.3, "CCSD(T) on a cluster": -13.7, "HSE06-D3(BJ)": -12.3, "rev-vdW-DF2": -12.1, "RPBE": -18.6, "ωB97M-V": -11.9}, "spread_in_decades": 1.8}]}, {"of": "From the adsorbed complex over the saddle. The molecule can desorb instead, so this doesn't rank gases by how readily they react.", "rates": [{"celsius": 150, "log10_per_second": {"r²SCAN+rVV10": -11.6, "CCSD(T) on a cluster": -13.7, "HSE06-D3(BJ)": -11.9, "rev-vdW-DF2": -10.3, "RPBE": null, "ωB97M-V": -11.3}, "spread_in_decades": 3.4}, {"celsius": 250, "log10_per_second": {"r²SCAN+rVV10": -7.2, "CCSD(T) on a cluster": -8.9, "HSE06-D3(BJ)": -7.5, "rev-vdW-DF2": -6.2, "RPBE": null, "ωB97M-V": -7.0}, "spread_in_decades": 2.7}, {"celsius": 350, "log10_per_second": {"r²SCAN+rVV10": -4.2, "CCSD(T) on a cluster": -5.6, "HSE06-D3(BJ)": -4.5, "rev-vdW-DF2": -3.4, "RPBE": null, "ωB97M-V": -4.0}, "spread_in_decades": 2.2}]}, {"of": "Backwards from the path's end over the saddle. The molecule can desorb instead, so this doesn't rank gases by how readily they react.", "rates": [{"celsius": 150, "log10_per_second": {"r²SCAN+rVV10": -9.1, "CCSD(T) on a cluster": -10.9, "HSE06-D3(BJ)": -9.4, "rev-vdW-DF2": -8.0, "RPBE": null, "ωB97M-V": -8.7}, "spread_in_decades": 2.9}, {"celsius": 250, "log10_per_second": {"r²SCAN+rVV10": -5.2, "CCSD(T) on a cluster": -6.7, "HSE06-D3(BJ)": -5.5, "rev-vdW-DF2": -4.4, "RPBE": null, "ωB97M-V": -4.9}, "spread_in_decades": 2.3}, {"celsius": 350, "log10_per_second": {"r²SCAN+rVV10": -2.6, "CCSD(T) on a cluster": -3.8, "HSE06-D3(BJ)": -2.8, "rev-vdW-DF2": -1.9, "RPBE": null, "ωB97M-V": -2.4}, "spread_in_decades": 1.9}]}]}, "states": {"about": "All of these are r²SCAN+rVV10's, unless a key names another method. An atom's number is its place in the cell, and a bonded neighbour is any atom within about 1.3 times the sum of the covalent radii, which at a saddle can be a mere contact. Energies count from the surface before the step, with any arriving gas far away. An imaginary wavenumber is from DFT's curvature along a direction that the optimiser's model gave, so its size is a lower limit. A slab's gap and edges are those of the whole thin slab at its k-points, surface states and underside included, so they aren't the material's own. Where a molecule has no bound empty level, its LUMO is a state of its box. The dipole is the whole cell's, and is positive where its positive end is on top.", "in_order": [{"state": "the surface before the step", "is": "a minimum", "lengths_Å": {"F102–Si82": 1.57}, "bonded_neighbours_Å": {"Si82": "F102 1.57, O86 1.61, O80 1.61, O58 1.62", "F102": "Si82 1.57"}, "bader_charges_e": {"Si82": 3.37, "F102": -0.86}, "gap_eV": {"r²SCAN+rVV10": 7.07, "HSE06-D3(BJ)": 8.23}, "band_edges_from_the_vacuum_eV": {"r²SCAN+rVV10": {"highest_filled": -9.39, "lowest_empty": -2.32}, "HSE06-D3(BJ)": {"highest_filled": -10.29, "lowest_empty": -2.06}}, "dipole_e_Å": -1.07}, {"state": "the arriving gas", "is": "a molecule of SiC₃H₉Cl", "lengths_Å": {"Si105–Cl106": 2.08}, "bonded_neighbours_Å": {"Si105": "C111 1.86, C107 1.86, C115 1.86, Cl106 2.08", "Cl106": "Si105 2.08"}, "bader_charges_e": {"Si105": 2.96, "Cl106": -0.81}, "homo_lumo_gap_eV": {"r²SCAN+rVV10": 7.08, "HSE06-D3(BJ)": 7.34}}, {"state": "the adsorbed complex", "is": "a minimum off the path, the lowest that was found with the gas whole, which may lie at another site", "energy_eV": -0.44, "lengths_Å": {"Si105–Cl106": 2.1, "Cl106–Si82": 3.6, "Cl106–Si73": 3.73}, "bonded_neighbours_Å": {"Si73": "F97 1.57, O68 1.61, O71 1.61, O49 1.61", "Si82": "F102 1.57, O86 1.61, O80 1.61, O58 1.62", "Si105": "C115 1.86, C107 1.86, C111 1.86, Cl106 2.10", "Cl106": "Si105 2.10"}, "bader_charges_e": {"Si73": 3.37, "Si82": 3.37, "Si105": 2.95, "Cl106": -0.8, "sum over the atoms from the gas": 0.03}, "gap_eV": {"r²SCAN+rVV10": 5.52, "HSE06-D3(BJ)": 6.4}, "dipole_e_Å": -0.65}, {"state": "the path's start", "is": "a minimum", "energy_eV": -0.38, "lengths_Å": {"Cl106–Si82": 3.56, "Si105–F102": 4.04, "Si105–Cl106": 2.1, "F102–Si82": 1.57}}, {"state": "the saddle", "is": "a saddle", "energy_eV": 1.49, "lengths_Å": {"Cl106–Si82": 2.39, "Si105–F102": 2.02, "Si105–Cl106": 2.6, "F102–Si82": 1.69}, "angles_deg": {"Si105–Cl106–Si82": 85, "F102–Si82–Cl106": 77, "Cl106–Si105–F102": 67, "Si82–F102–Si105": 130}, "imaginary_wavenumber_per_cm": 136, "bonded_neighbours_Å": {"Si82": "O80 1.61, O86 1.62, O58 1.67, F102 1.69, Cl106 2.39", "F102": "Si82 1.69, Si105 2.02", "Si105": "C111 1.85, C115 1.85, C107 1.86, F102 2.02, Cl106 2.60", "Cl106": "Si82 2.39, Si105 2.60"}, "bader_charges_e": {"Si82": 3.34, "F102": -0.9, "Si105": 2.91, "Cl106": -0.73}, "gap_eV": {"r²SCAN+rVV10": 5.6, "HSE06-D3(BJ)": 6.48}, "dipole_e_Å": -0.35}, {"state": "the path's end", "is": "a minimum", "energy_eV": -0.2, "lengths_Å": {"Cl106–Si82": 2.02, "Si105–F102": 1.62, "Si105–Cl106": 4.26, "F102–Si82": 4.96}, "bonded_neighbours_Å": {"Si82": "O86 1.61, O80 1.61, O58 1.62, Cl106 2.02", "F102": "Si105 1.62", "Si105": "F102 1.62, C111 1.86, C115 1.86, C107 1.86", "Cl106": "Si82 2.02"}, "bader_charges_e": {"Si82": 3.3, "F102": -0.89, "Si105": 3.06, "Cl106": -0.77}, "gap_eV": {"r²SCAN+rVV10": 5.67, "HSE06-D3(BJ)": 6.61}, "dipole_e_Å": -0.61}, {"state": "the surface after the step", "is": "a minimum", "lengths_Å": {"Cl106–Si82": 2.01}, "bonded_neighbours_Å": {"Si82": "O86 1.61, O80 1.61, O58 1.62, Cl106 2.01", "Cl106": "Si82 2.01"}, "bader_charges_e": {"Si82": 3.3, "Cl106": -0.77}, "gap_eV": {"r²SCAN+rVV10": 6.83, "HSE06-D3(BJ)": 7.82}, "band_edges_from_the_vacuum_eV": {"r²SCAN+rVV10": {"highest_filled": -9.06, "lowest_empty": -2.23}, "HSE06-D3(BJ)": {"highest_filled": -9.8, "lowest_empty": -1.97}}, "dipole_e_Å": -1.0}, {"state": "the leaving gas", "is": "a molecule of SiC₃H₉F", "lengths_Å": {"Si105–F102": 1.61}, "bonded_neighbours_Å": {"F102": "Si105 1.61", "Si105": "F102 1.61, C115 1.86, C111 1.86, C107 1.86"}, "bader_charges_e": {"F102": -0.88, "Si105": 3.06}, "homo_lumo_gap_eV": {"r²SCAN+rVV10": 7.31, "HSE06-D3(BJ)": 7.63}}]}, "structures": {"about": "Positions in Å of the reacting groups and the atoms that hold them, with the vacuum along +z. The minima and saddles are r²SCAN+rVV10's. The slab is periodic in its plane, so two bonded atoms may be printed a cell apart.", "the path's start": "O58 3.65 1.52 11.72; O80 2.18 3.56 12.39; Si82 3.49 2.72 12.80; O86 4.80 3.65 12.82; F102 3.30 2.10 14.23; Si105 2.13 4.93 16.86; Cl106 3.13 5.43 15.08; C107 1.20 3.35 16.56; H108 1.88 2.53 16.33; H109 0.63 3.08 17.46; H110 0.49 3.46 15.74; C111 3.44 4.72 18.16; H112 4.16 3.96 17.86; H113 3.99 5.65 18.32; H114 3.00 4.42 19.11; C115 1.00 6.35 17.25; H116 1.55 7.29 17.32; H117 0.23 6.46 16.49; H118 0.50 6.19 18.21", "the saddle": "O58 3.67 1.53 11.82; O80 2.22 3.50 12.35; Si82 3.53 2.76 12.94; O86 5.00 3.43 12.77; F102 3.22 1.66 14.18; Si105 2.62 1.99 16.09; Cl106 3.30 4.18 14.86; C107 2.17 0.19 16.05; H108 3.01 -0.46 15.84; H109 1.78 -0.06 17.04; H110 1.38 -0.03 15.33; C111 4.16 2.19 17.10; H112 5.04 1.98 16.49; H113 4.26 3.20 17.49; H114 4.14 1.48 17.92; C115 1.08 2.92 16.50; H116 1.30 3.90 16.93; H117 0.48 3.09 15.60; H118 0.48 2.33 17.19", "the path's end": "O58 3.66 1.61 11.68; O80 2.16 3.62 12.39; Si82 3.47 2.77 12.80; O86 4.76 3.73 12.84; F102 0.92 -1.03 14.71; Si105 0.81 -1.15 16.33; Cl106 3.21 1.94 14.61; C107 -0.41 -2.50 16.67; H108 -0.09 -3.44 16.23; H109 -0.53 -2.66 17.75; H110 -1.40 -2.26 16.27; C111 2.51 -1.56 16.94; H112 2.85 -2.51 16.54; H113 3.24 -0.80 16.65; H114 2.52 -1.64 18.03; C115 0.22 0.50 16.95; H116 0.92 1.30 16.70; H117 -0.75 0.76 16.50; H118 0.10 0.49 18.03"}, "run_times": ["search for a molecule's low forms with the learned potential OrbMol-v2, 2 runs (14 atoms): 22 to 32 s each on 8 vCPUs (AMD EPYC).", "search for the step's paths with the learned potential PET-MAD and D3(BJ) (118 atoms): 4,270 s on 16 vCPUs (Intel Xeon).", "r²SCAN+rVV10 relaxation, with the learned potential PET-MAD choosing the steps, 7 runs (104 to 118 atoms): 36 to 191 s each on 16 vCPUs (AMD EPYC, Intel Xeon).", "r²SCAN+rVV10 single point, with a search for lower electronic states, 10 runs (104 to 118 atoms): 45 to 337 s each on 16 vCPUs (AMD EPYC, AMD EPYC 9755, Intel Xeon).", "r²SCAN+rVV10 relaxation of a molecule in the DFT code, with the learned potential PET-MAD choosing the steps, 3 runs (14 atoms): 24 to 64 s each on 8 vCPUs (AMD EPYC, Intel Xeon).", "r²SCAN+rVV10 single point of a molecule in the DFT code, with a search for lower electronic states, 5 runs (14 atoms): 28 to 119 s each on 8 vCPUs (AMD EPYC, Intel Xeon).", "r²SCAN+rVV10 search for saddles and their ends in the DFT code, with the learned potential PET-MAD choosing the steps (118 atoms): 660 s on 16 vCPUs (AMD EPYC).", "rev-vdW-DF2 single point of a molecule in the DFT code, with a search for lower electronic states, 4 runs (14 atoms): 30 to 62 s each on 8 vCPUs (AMD EPYC, Intel Xeon).", "RPBE single point of a molecule in the DFT code, with a search for lower electronic states, 4 runs (14 atoms): 9 to 30 s each on 8 vCPUs (AMD EPYC, AMD EPYC 9755).", "HSE06-D3(BJ) single point of a molecule in the DFT code, with a search for lower electronic states, 4 runs (14 atoms): 38 to 83 s each on 8 vCPUs (AMD EPYC, Intel Xeon).", "ωB97M-V single point of a molecule in the DFT code, with a search for lower electronic states, 2 runs (14 atoms): 118 to 158 s each on 8 vCPUs (AMD EPYC, AMD EPYC 9755).", "rev-vdW-DF2 single point, with a search for lower electronic states, 3 runs (104 atoms): 32 to 58 s each on 16 vCPUs (AMD EPYC).", "RPBE single point, with a search for lower electronic states, 3 runs (104 atoms): 19 to 37 s each on 16 vCPUs (AMD EPYC).", "HSE06-D3(BJ) single point, with a search for lower electronic states, 2 runs (104 atoms): 16 to 18 s each on one H200.", "ωB97M-V single point, with a search for lower electronic states, 2 runs (104 atoms): 29 to 30 s each on one H200.", "rev-vdW-DF2 single points on 4 structures in the DFT code, with a search for lower electronic states (118 atoms): 350 s on 16 vCPUs (Intel Xeon).", "RPBE single points on 4 structures in the DFT code, with a search for lower electronic states (118 atoms): 198 s on 16 vCPUs (Intel Xeon Platinum 8488C).", "HSE06-D3(BJ) single points on 4 structures in the DFT code, with a search for lower electronic states (118 atoms): 54 s on one H100.", "ωB97M-V single points on 4 structures in the DFT code, with a search for lower electronic states (118 atoms): 111 s on one H100.", "r²SCAN+rVV10 force constants by finite differences in the DFT code, 5 runs (104 to 118 atoms): 197 to 2,370 s each on 16 vCPUs (AMD EPYC, Intel Xeon).", "r²SCAN+rVV10 force constants by finite differences in the DFT code, 2 runs (14 atoms): 357 to 575 s each on 8 vCPUs (AMD EPYC, AMD EPYC 9755).", "search for bound states with the learned potential PET-MAD and D3(BJ) (118 atoms): 239 s on 16 vCPUs (Intel Xeon).", "HSE06-D3(BJ) single point, with a search for lower electronic states (104 atoms): 127 s on 16 vCPUs (AMD EPYC).", "ωB97M-V single point, with a search for lower electronic states (104 atoms): 360 s on 16 vCPUs (AMD EPYC).", "search for low forms with the learned potential PET-MAD and D3(BJ) (104 atoms): 664 s on 16 vCPUs (AMD EPYC).", "r²SCAN+rVV10 relaxation of a molecule in the DFT code, with the learned potential OrbMol-v2 choosing the steps, 2 runs (14 atoms): 19 to 33 s each on 16 vCPUs (AMD EPYC).", "a run of the DFT code that needed more memory, 2 runs (14 atoms): 55 to 87 s each on 8 vCPUs (AMD EPYC).", "ωB97M-V single point of a molecule in the DFT code, with a search for lower electronic states, 2 runs (14 atoms): 18 to 19 s each on one H200.", "single points of a molecule or a capped cluster in HSE06-D3(BJ), ωB97M-V, r²SCAN+rVV10, in a triple-zeta basis, in the DFT code, 7 runs (8 to 22 atoms): 5 to 20 s each on 8 vCPUs (AMD EPYC).", "CCSD(T) of a molecule or a capped cluster in a triple-zeta basis, with MP2 in a quadruple-zeta one, in the DFT code, 4 runs (8 to 14 atoms): 16 to 94 s each on 8 vCPUs (AMD EPYC).", "CCSD(T) of a molecule or a capped cluster in a triple-zeta basis, with MP2 in a quadruple-zeta one, in the DFT code, 3 runs (22 atoms): 51 to 167 s each on 32 vCPUs (AMD EPYC, Intel Xeon)."]}